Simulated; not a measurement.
{"formula": "Ba2ScNbS6", "space_group": "R-3m", "property": "electric field gradients and quadrupole couplings", "method": {"name": "r²SCAN", "program": "dft", "known_error": "In our tests on 74 crystals, 83 quadrupole couplings of various elements lay typically 10% from the measured ones, and within 25% four times in five, though small ones can be far off."}, "notes": ["The gradients are for atoms at rest. Vzz is the tensor's principal value of largest size. A coupling is the size of eQVzz/h, for the isotope's tabulated quadrupole moment Q (Stone, IAEA, INDC(NDS)-0833, 2021). A site's number counts its element's sites in the structure's order."], "caution": "The crystal's structure or ground state is in some doubt; see the notes after the results.", "structure": {"cell": {"a": 6.945, "c": 35.301}, "sites": [["Ba", "6c", 0, 0, 0.1274], ["Ba", "6c", 0, 0, 0.2919], ["Sc", "6c", 0, 0, 0.4129], ["Nb", "3a", 0, 0, 0], ["Nb", "3b", 0, 0, 0.5], ["S", "18h", 0.1633, 0.8367, 0.04], ["S", "18h", 0.1656, 0.8344, 0.4588]], "relaxed_in": "r²SCAN", "starting_structure": "a calculated one from the Alexandria database"}, "values": {"sites": {"Ba1": {"Vzz_1e21_V_per_m2": 3.39, "asymmetry": 0.0, "isotope": "137Ba", "quadrupole_coupling_size_MHz": 19.4, "highest_NQR_line_MHz": 9.68}, "Ba2": {"Vzz_1e21_V_per_m2": 2.12, "asymmetry": 0.0, "isotope": "137Ba", "quadrupole_coupling_size_MHz": 12.1, "highest_NQR_line_MHz": 6.06}, "Sc": {"Vzz_1e21_V_per_m2": -0.93, "asymmetry": 0.0, "isotope": "45Sc", "quadrupole_coupling_size_MHz": 4.95, "highest_NQR_line_MHz": 1.06}, "Nb1": {"Vzz_1e21_V_per_m2": -0.36, "asymmetry": 0.0, "Vzz_axis": "along c", "isotope": "93Nb", "quadrupole_coupling_size_MHz": 2.78, "highest_NQR_line_MHz": 0.463}, "Nb2": {"Vzz_1e21_V_per_m2": -3.73, "asymmetry": 0.0, "Vzz_axis": "along c", "isotope": "93Nb", "quadrupole_coupling_size_MHz": 28.8, "highest_NQR_line_MHz": 4.81}, "S1": {"Vzz_1e21_V_per_m2": 1.1, "asymmetry": 0.37, "isotope": "33S", "quadrupole_coupling_size_MHz": 1.85, "highest_NQR_line_MHz": 0.947}, "S2": {"Vzz_1e21_V_per_m2": -1.52, "asymmetry": 0.52, "isotope": "33S", "quadrupole_coupling_size_MHz": 2.55, "highest_NQR_line_MHz": 1.33}}}, "ground_state": {"method": "r²SCAN", "program": "dft", "energy_above_hull_meV_per_atom": 45, "magnetic_order": "none"}, "notes_on_the_results": {"notes": ["By Löwdin's projections, Nb1's d orbitals hold 3.76 electrons, and dxy + dx²−y² − (dxz + dyz)/2 − dz² is 0.00, with z along the axis of Vzz; Nb2's d orbitals hold 3.74 electrons, and dxy + dx²−y² − (dxz + dyz)/2 − dz² is −0.09, with z along the axis of Vzz. These counts move charge from anions to cations, so they compare only between sites with like neighbours, and to about 0.03 electron. A positive imbalance makes Vzz more positive, but uneven p orbitals, which aren't counted, often outweigh it.", "The remaining notes are on the crystal's structure and ground state.", "In r²SCAN, a gap as narrow as this crystal's is often half the real one, or less."]}, "run_times": {"this_property": ["r²SCAN single point with electric field gradients (20 atoms, 108 k-points): 21 s on 4 vCPUs (AMD EPYC).", "r²SCAN single point (20 atoms, 108 k-points): 28 s on 4 vCPUs (AMD EPYC).", "Together these used 3.3 vCPU-minutes."]}}